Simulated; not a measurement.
{"formula": "LaMgPtAl", "space_group": "Amm2", "property": "Bader charges", "method": {"name": "r²SCAN, with Bader's analysis of the density", "program": "our DFT code", "known_error": "In our tests on over 100 crystals, our DFT code's and VASP's mean charges of an element differed by 0.01 e in the median, and by about 0.3 e at most, in perchlorates, where our DFT code's match a calculation with all the electrons."}, "notes": ["Sites are numbered by element in the order of the structure's list, and are given only where an element's atoms differ by 0.05 e or more.", "A Bader charge is not an oxidation state: in a salt it's usually smaller, and in an alloy it also counts how the atoms share the space.", "Our own script averages the atoms' charges, and gives any maximum of the density on a bond between two like atoms of a non-metal or metalloid to those atoms.", "Electrons between the atoms, as in an electride, count as an atom's unless the density has a maximum there.", "The values leave out spin–orbit coupling."], "values": {"mean_charges_e": {"La": 1.32, "Mg": 1.37, "Pt": -3.35, "Al": 0.66}, "charges_of_unlike_sites_e": {"La1": 1.34, "La2": 1.29, "Pt1": -3.38, "Pt2": -3.33}, "mean_basin_volumes_Å3": {"La": 24.2, "Mg": 8.1, "Pt": 38.0, "Al": 17.6}}, "structure": {"cell": {"a": 7.622, "b": 4.395, "c": 10.487}, "sites": [["La", "2a", 0, 0, 0], ["La", "2b", 0.5, 0, 0.1237], ["Mg", "4c", 0.1968, 0, 0.7202], ["Pt", "2a", 0, 0, 0.2902], ["Pt", "2b", 0.5, 0, 0.8538], ["Al", "4c", 0.3099, 0, 0.4032]], "relaxed_in": "r²SCAN", "starting_structure": "a calculated one from the Open Quantum Materials Database"}, "ground_state": {"method": "r²SCAN", "program": "our DFT code", "energy_above_hull_meV_per_atom": 18, "magnetic_order": "none"}, "run_times": {"this_property": ["Our DFT code, r²SCAN single point with Bader charges (8 atoms, 540 k-points): 32 s on 4 vCPUs (AMD EPYC)."]}}